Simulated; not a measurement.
{"series": "Ions by the loss of Me from BMeFₙ, in the gas", "what_changes": "the number of F ligands, n", "about": "These values are gathered from the members' own records, and the series may have further members that aren't given here. A pair of members is compared in the methods that have both. The methods disagree on it if two put it in opposite orders, each by more than any stated margin, and it's otherwise too close to tell if one is within that margin. Signs are counted likewise. A percentage is null where the mean size is within the margin. Agreement between methods doesn't show that they're right.", "quantities": [{"quantity": "the threshold at 0 K of dissociative attachment, with the electron on what is lost, in eV", "methods_and_checks": ["A threshold is the least energy that an electron has to bring for the parts at rest, with no barrier or resonance calculated, and a negative one means that the step gives out energy. Single points in PySCF, in a triple-zeta basis with diffuse functions (quadruple zeta for CCSD(T)), on ωB97X-D3(BJ) structures, with a shared spin–orbit shift and, unless the value is vertical, zero-point energy. A member may never have been made. Each ion has the lowest form that any start reached. Other isomers weren't searched for, and may lie lower. Thresholds of attachment aren't checked against measurements."], "members": [{"member": "e⁻ + BMe → B + CH3⁻", "ωB97M-V": 4.0, "PBE0-D3(BJ)": 3.99, "r²SCAN-D4": 3.86, "B2GP-PLYP-D3(BJ)": 3.88, "CCSD(T)": 3.83}, {"member": "e⁻ + BMeF → BF + CH3⁻", "ωB97M-V": 2.0, "PBE0-D3(BJ)": 2.47, "r²SCAN-D4": 2.49, "B2GP-PLYP-D3(BJ)": 2.21, "CCSD(T)": 1.93}, {"member": "e⁻ + BMeF2 → BF2 + CH3⁻", "ωB97M-V": 4.71, "PBE0-D3(BJ)": 4.64, "r²SCAN-D4": 4.48, "B2GP-PLYP-D3(BJ)": 4.64, "CCSD(T)": 4.61}], "agreement": {"margin": 0.05, "all methods": {"on_each_member's_sign": {"agree": 3, "disagree": 0}, "on_each_pair's_order": {"agree": 3, "disagree": 0}}, "PBE0-D3(BJ) against ωB97M-V": {"on_each_member's_sign": {"agree": 3, "disagree": 0}, "on_each_pair's_order": {"agree": 3, "disagree": 0}, "mean_difference": 0.13, "mean_absolute_difference_as_percent_of_the_mean_size": 5.1, "mean_absolute_difference_in_changes_between_members_as_percent_of_their_mean_size": 19.9}, "r²SCAN-D4 against ωB97M-V": {"on_each_member's_sign": {"agree": 3, "disagree": 0}, "on_each_pair's_order": {"agree": 3, "disagree": 0}, "mean_difference": 0.04, "mean_absolute_difference_as_percent_of_the_mean_size": 8.0, "mean_absolute_difference_in_changes_between_members_as_percent_of_their_mean_size": 26.6}, "B2GP-PLYP-D3(BJ) against ωB97M-V": {"on_each_member's_sign": {"agree": 3, "disagree": 0}, "on_each_pair's_order": {"agree": 3, "disagree": 0}, "mean_difference": 0.00667, "mean_absolute_difference_as_percent_of_the_mean_size": 3.7, "mean_absolute_difference_in_changes_between_members_as_percent_of_their_mean_size": 12.2}, "CCSD(T) against ωB97M-V": {"on_each_member's_sign": {"agree": 3, "disagree": 0}, "on_each_pair's_order": {"agree": 3, "disagree": 0}, "mean_difference": -0.113, "mean_absolute_difference_as_percent_of_the_mean_size": 3.2, "mean_absolute_difference_in_changes_between_members_as_percent_of_their_mean_size": 3.7}}}, {"quantity": "the threshold at 0 K of dissociative ionisation, in eV", "methods_and_checks": ["A threshold is the least energy that an electron has to bring for the parts at rest, with no barrier or resonance calculated, and a negative one means that the step gives out energy. Single points in PySCF, in a triple-zeta basis with diffuse functions (quadruple zeta for CCSD(T)), on ωB97X-D3(BJ) structures, with a shared spin–orbit shift and, unless the value is vertical, zero-point energy. A member may never have been made. Each ion has the lowest form that any start reached. Other isomers weren't searched for, and may lie lower. The check that follows covers only the members that are marked as within it. On 16 measured thresholds of dissociative ionisation (of halomethanes, three hydrides and three carbonyls), ωB97M-V is off by a mean of 0.25 eV (2.1%), which passes the limit of 3% that was set beforehand, as do its trends."], "members": [{"member": "e⁻ + BMe → B⁺ + CH3 + 2 e⁻", "ωB97M-V": 12.3, "PBE0-D3(BJ)": 12.56, "r²SCAN-D4": 12.49, "B2GP-PLYP-D3(BJ)": 12.3, "CCSD(T)": 12.12}, {"member": "e⁻ + BMeF → BF⁺ + CH3 + 2 e⁻", "ωB97M-V": 13.13, "PBE0-D3(BJ)": 13.24, "r²SCAN-D4": 13.05, "B2GP-PLYP-D3(BJ)": 13.05, "CCSD(T)": 13.09}], "agreement": {"margin": 0.05, "all methods": {"on_each_member's_sign": {"agree": 2, "disagree": 0}, "on_each_pair's_order": {"agree": 1, "disagree": 0}}, "PBE0-D3(BJ) against ωB97M-V": {"on_each_member's_sign": {"agree": 2, "disagree": 0}, "on_each_pair's_order": {"agree": 1, "disagree": 0}, "mean_difference": 0.185, "mean_absolute_difference_as_percent_of_the_mean_size": 1.5, "mean_absolute_difference_in_changes_between_members_as_percent_of_their_mean_size": 18.1}, "r²SCAN-D4 against ωB97M-V": {"on_each_member's_sign": {"agree": 2, "disagree": 0}, "on_each_pair's_order": {"agree": 1, "disagree": 0}, "mean_difference": 0.055, "mean_absolute_difference_as_percent_of_the_mean_size": 1.1, "mean_absolute_difference_in_changes_between_members_as_percent_of_their_mean_size": 32.5}, "B2GP-PLYP-D3(BJ) against ωB97M-V": {"on_each_member's_sign": {"agree": 2, "disagree": 0}, "on_each_pair's_order": {"agree": 1, "disagree": 0}, "mean_difference": -0.04, "mean_absolute_difference_as_percent_of_the_mean_size": 0.3, "mean_absolute_difference_in_changes_between_members_as_percent_of_their_mean_size": 9.6}, "CCSD(T) against ωB97M-V": {"on_each_member's_sign": {"agree": 2, "disagree": 0}, "on_each_pair's_order": {"agree": 1, "disagree": 0}, "mean_difference": -0.11, "mean_absolute_difference_as_percent_of_the_mean_size": 0.9, "mean_absolute_difference_in_changes_between_members_as_percent_of_their_mean_size": 16.9}}}]}